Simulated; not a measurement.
{"formula": "La2PtAu", "space_group": "Amm2", "property": "relaxed structure and formation energy", "method": {"name": "r²SCAN", "program": "dft", "known_error": "On alloys and other crystals with few anions or none in our tests, it missed measured formation enthalpies by 0.05 eV per atom and volumes by 1.5% on average. Its competing phases and elements may have used any of our builds. Put on one zero, their energies agreed within 0.13 meV per atom in nine of ten, but about one magnetic run in fifty ended in another state."}, "notes": ["A learned potential took the relaxation's first steps, and DFT finished it. No distortion of lower symmetry was looked for, except any that an order of spins or orbitals brings, so the crystal may be unstable against one.", "The values with spin–orbit coupling rest on a further run, with no atom moved. All the others leave it out.", "The hull is built from a list of measured and predicted phases of these elements, in the same method. Most of those were relaxed by a learned potential and then loosely by DFT, which in a few left the potential's cell as it was.", "In our tests the cohesive energies of 22 transition metals missed by 0.4 eV per atom on average, and a compound carries its elements' errors in proportion.", "The states at the Fermi level are averaged over about 0.1 eV.", "A label such as La1 counts that element's sites, in the structure's order.", "The formation energy is relative to double hcp La, fcc Pt and fcc Au."], "values": {"formation_energy_eV_per_atom": -1.076, "energy_above_hull_meV_per_atom": 13, "cohesive_energy_eV_per_atom": 5.32, "band_gap_eV": 0.0, "states_at_fermi_level_per_eV_per_atom": 0.82, "unenhanced_sommerfeld_coefficient_mJ_per_K2_per_mol_of_atoms": 1.93, "density_g_per_cm3": 10.51, "volume_Å3_per_atom": 26.47, "magnetic_order": "none", "formation_energy_with_spin_orbit_eV_per_atom": -1.074, "band_gap_with_spin_orbit_eV": 0.0, "states_at_fermi_level_with_spin_orbit_per_eV_per_atom": 0.78, "dimensions_of_bonding": 3, "is_polar": true, "nearest_neighbours_Å": {"La–Pt": 3.07, "Pt–Au": 3.11}, "neighbours": {"La1": "3 Pt (1 at 3.07 and 2 at 3.31 Å), 4 Au at 3.11 Å and 8 La (2 at 3.87, 2 at 4.00 and 4 at 4.02 Å)", "La2": "4 Pt at 3.10 Å, 3 Au (1 at 3.17 and 2 at 3.23 Å) and 8 La (2 at 3.87, 2 at 4.00 and 4 at 4.02 Å)", "Pt": "7 La (1 at 3.07, 4 at 3.10 and 2 at 3.31 Å) and 2 Au at 3.11 Å", "Au": "2 Pt at 3.11 Å and 7 La (4 at 3.11, 1 at 3.17 and 2 at 3.23 Å)"}, "lowest_mixture_of_other_formulas": [{"formula": "LaAu", "space_group": "Cmcm", "share_of_atoms": 0.5, "formation_energy_eV_per_atom": -0.9, "structure_is_from": "the Materials Project"}, {"formula": "LaPt", "space_group": "Cmcm", "share_of_atoms": 0.5, "formation_energy_eV_per_atom": -1.273, "structure_is_from": "the Materials Project"}], "energy_above_that_mixture_meV_per_atom": 11}, "structure": {"cell": {"a": 4.639, "b": 4.003, "c": 11.401}, "sites": [["La", "2a", 0, 0, 0], ["La", "2b", 0.5, 0, 0.2715], ["Pt", "2a", 0, 0, 0.7311], ["Au", "2b", 0.5, 0, 0.5492]], "relaxed_in": "r²SCAN", "before_relaxation": {"source": "a calculated one from the Open Quantum Materials Database", "space_group": "Amm2", "cell": {"a": 4.708, "b": 3.989, "c": 11.269}, "sites": [["La", "2a", 0, 0, 0], ["La", "2b", 0.5, 0, 0.2712], ["Pt", "2a", 0, 0, 0.7285], ["Au", "2b", 0.5, 0, 0.5482]]}}, "notes_on_the_results": {"notes": ["The crystal lies 13 meV per atom above another structure of this formula, one from our own calculations in space group Pmma. That structure has a formation energy of −1.089 eV per atom and 26.5 Å³ per atom, and is listed with 8 atoms in its primitive cell. On its own mesh of k-points, that structure's gap is zero in r²SCAN.", "No lower state came from starting with parallel or opposed spins."]}, "run_times": {"relaxation_and_ground_state": ["The learned potential PET-MAD, first guess at the structure, which DFT may not use (4 atoms): 16 s on 4 vCPUs (AMD EPYC).", "r²SCAN single point, 15 runs: from 9 s (4 atoms, 320 k-points, light settings) to 40 s (8 atoms, 160 k-points, spin-polarised, light settings) on 4 vCPUs (AMD EPYC), summing to 4.8 min.", "r²SCAN single point, 2 runs (8 atoms, 192 k-points, spin-polarised, light settings): 15 to 17 s each on 16 vCPUs (AMD EPYC).", "r²SCAN relaxation (4 atoms, 420 k-points, 7 steps): 31 s on 4 vCPUs (AMD EPYC).", "r²SCAN relaxation (4 atoms, 1,920 k-points, 4 steps): 20 s on 16 vCPUs (AMD EPYC).", "r²SCAN single point with band energies (4 atoms, 420 k-points, bands at 318 k-points): 26 s on 4 vCPUs (AMD EPYC).", "r²SCAN single point with density of states (4 atoms, 1,500 k-points): 37 s on 4 vCPUs (AMD EPYC).", "r²SCAN+SOC single point with density of states (4 atoms, 1,500 k-points): 44 s on 16 vCPUs (AMD EPYC).", "Together these used 52 vCPU-minutes."]}}